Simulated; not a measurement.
{"formula": "Sr2Au7Sb", "space_group": "P-4m2", "property": "band gap", "method": {"name": "HSE06, without phonons or spin–orbit coupling, but for the values that name the coupling", "program": "dft", "known_error": "In our tests HSE06 closed several narrow gaps, of up to 0.3 eV, and an optical one of 0.75 eV. A zero can also be false where the real crystal has a lower symmetry."}, "values": {"band_gap_eV": 0.0, "band_gap_with_spin_orbit_eV": 0.0}, "structure": {"cell": {"a": 4.289, "c": 12.65}, "sites": [["Sr", "2g", 0, 0.5, 0.2395], ["Au", "1a", 0, 0, 0], ["Au", "1b", 0.5, 0.5, 0], ["Au", "1c", 0.5, 0.5, 0.5], ["Au", "2g", 0, 0.5, 0.6495], ["Au", "2g", 0, 0.5, 0.8584], ["Sb", "1d", 0, 0, 0.5]], "relaxed_in": "r²SCAN", "starting_structure": "a calculated one from the Alexandria database"}, "ground_state": {"method": "r²SCAN", "program": "dft", "energy_above_hull_meV_per_atom": 88, "band_gap_eV": 0.0, "band_gap_with_spin_orbit_eV": 0.0, "magnetic_order": "none"}, "notes_on_the_results": {"notes": ["When HSE06 is made self-consistent with spin–orbit coupling, there is still no gap."]}, "run_times": {"this_property": ["HSE06 single point with band energies (10 atoms, 147 k-points, bands at 7 k-points): 1.9 min on 16 vCPUs (Intel Xeon).", "r²SCAN+SOC single point with band energies (10 atoms, 128 k-points, with a search for the band edges over many further k-points): 50 s on 16 vCPUs (Intel Xeon).", "HSE06+SOC single point with band energies (10 atoms, 147 k-points, bands at 5 k-points): 15 min on 32 vCPUs (Intel Xeon).", "Together these used 8.6 vCPU-hours."]}}